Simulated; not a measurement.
{"formula": "Rb2TlCrF6", "space_group": "Fm-3m", "property": "relaxed structure and formation energy", "method": {"name": "r²SCAN+U (U = 1 eV on Cr)", "program": "our DFT code", "known_error": "On oxides and halides with a U in our tests, it missed measured formation enthalpies by 0.03 eV per atom and volumes by 1% on average. Its competing phases and elements may have used any of our builds. Put on one zero, their energies agreed within 0.13 meV per atom in nine of ten, but about one magnetic run in fifty ended in another state."}, "notes": ["A learned potential took the relaxation's first steps, and DFT finished it. No distortion of lower symmetry was looked for, except any that an order of spins or orbitals brings, so the crystal may be unstable against one.", "The values with spin–orbit coupling rest on a further run, with no atom moved and the spins started along c. All the others leave it out. In our tests on six compounds, our DFT code and VASP differed by 0.01 eV per atom on average in the coupling's effect on the formation energy.", "The hull is built from a list of measured and predicted phases of these elements, in the same method. Most of those were relaxed by a learned potential and then loosely by DFT, which in a few left the potential's cell as it was.", "The energies of the metals with a U, and of O₂, F₂ and Cl₂, each have a shift that is fitted to measured formation enthalpies.", "In our tests on fluorides of Cr and Co, the method favoured the metal's higher valence by about 0.2 eV per metal atom, which bears on the energy above the hull.", "The formation energy is relative to bcc Rb, hcp Tl, Cr's fitted energy and F₂'s fitted energy.", "Our list of phases has no other structure of this formula, so none was compared.", "The relaxed crystal is itself among the listed phases, one from the Materials Project.", "Its gap is called direct or indirect in the zone of the magnetic cell, which is twice as large as the crystal's primitive cell and folds its bands.", "In our tests on five chlorides and bromides, the gap in r²SCAN with a U was up to 1.5 eV too narrow. We have tested no fluoride, whose gap may be several eV too narrow.", "With spin–orbit coupling a gap in r²SCAN+U is usually too narrow, so it needn't be nearer the real one than the gap without.", "r²SCAN+U can choose the wrong magnetic order, or give one to a crystal that really has none."], "caution": "Some of these results are doubtful; see the notes after them.", "values": {"formation_energy_eV_per_atom": -2.865, "energy_above_hull_meV_per_atom": 18, "band_gap_eV": 4.19, "gap_is_direct": false, "least_direct_gap_eV": 4.2, "density_g_per_cm3": 4.88, "volume_Å3_per_atom": 18.4, "magnetic_order": "antiferromagnetic", "kind_of_order_is_decided_in_this_method": false, "net_moment_μB_per_formula_unit": 0.0, "formation_energy_with_spin_orbit_eV_per_atom": -2.846, "band_gap_with_spin_orbit_eV": 4.01, "dimensions_of_bonding": 3, "is_polar": false, "nearest_neighbours_Å": {"Cr–F": 1.91, "Tl–F": 2.6, "Rb–F": 3.21}, "neighbours": {"Rb": "12 F at 3.21 Å [distorted RbF₁₂ cuboctahedron]", "Tl": "6 F at 2.60 Å [TlF₆ octahedron]", "Cr": "6 F at 1.91 Å [CrF₆ octahedron]", "F": "1 Cr at 1.91 Å, 1 Tl at 2.60 Å (Cr–F–Tl 180°) and 4 Rb at 3.21 Å"}, "shortest_distances_of_other_pairs_Å": {"Rb–Tl": 3.91, "Rb–Cr": 3.91}, "lowest_mixture_of_other_formulas": [{"formula": "Rb2CrF5", "space_group": "Pnma", "share_of_atoms": 0.8, "formation_energy_eV_per_atom": -3.13, "structure_is_from": "the Materials Project"}, {"formula": "TlF", "space_group": "Pbcm", "share_of_atoms": 0.2, "formation_energy_eV_per_atom": -1.893, "structure_is_from": "the Materials Project"}], "energy_above_that_mixture_meV_per_atom": 18}, "structure": {"cell": {"a": 9.029}, "sites": [["Rb", "8c", 0.25, 0.25, 0.25], ["Tl", "4a", 0, 0, 0], ["Cr", "4b", 0.5, 0.5, 0.5], ["F", "24e", 0.288, 0, 0]], "relaxed_in": "r²SCAN+U (U = 1 eV on Cr)", "before_relaxation": {"source": "a calculated one from the Materials Project", "space_group": "Fm-3m", "cell": {"a": 9.175}, "sites": [["Rb", "8c", 0.25, 0.25, 0.25], ["Tl", "4a", 0, 0, 0], ["Cr", "4b", 0.5, 0.5, 0.5], ["F", "24e", 0.2885, 0, 0]]}}, "notes_on_the_results": {"notes": ["The lowest orders that were compared lie within 1 meV per magnetic atom of each other, so in this method the crystal would order only below about 10 K, if at all, unless other pairs of spins couple more strongly.", "Through its 6 F, Tl shares corners with 6 Cr. Through its 6 F, Cr shares corners with 6 Tl. That count leaves out Rb.", "The magnetic order is undecided, since the lowest states are too close to rank with confidence.", "The gap depends on the order: in r²SCAN+U and on the same k-points, another state, with a net moment of 3.0 μB per formula unit, has a gap that is 0.19 eV narrower.", "Occupations of the d shells' natural orbitals, out of 1 for each spin, with U = 1 eV on Cr: Cr, majority 0.97 × 3, 0.25 × 2 and minority 0.20 × 2, 0.09 × 3."]}, "run_times": {"relaxation_and_ground_state": ["Our DFT code, r²SCAN+U single point, 6 runs (spin-polarised): from 7 s (10 atoms, 3×3×3 k-mesh, light settings) to 18 s (20 atoms, 32 k-points, light settings) on 4 vCPUs (Intel Xeon), summing to 70 s.", "Our DFT code, r²SCAN+U single point (20 atoms, 108 k-points, spin-polarised): 6 s on 16 vCPUs (AMD EPYC).", "Our DFT code, r²SCAN+U relaxation (10 atoms, 4×4×4 k-mesh, spin-polarised, 5 steps): 17 s on 4 vCPUs (Intel Xeon).", "Our DFT code, r²SCAN+U single point (10 atoms, 3×3×3 k-mesh, light settings): 8 s on 4 vCPUs (Intel Xeon).", "Our DFT code, r²SCAN+U single point with band energies, 3 runs (20 atoms, 108 k-points, spin-polarised): from 7 s (bands at 15 k-points) to 20 s (bands at 41 k-points) on 16 vCPUs, summing to 44 s.", "Our DFT code, r²SCAN+U single point with band energies (20 atoms, 25 k-points, bands at 9 k-points, spin-polarised): 18 s on 4 vCPUs (Intel Xeon).", "Our DFT code, r²SCAN+U+SOC single point with band energies, 2 runs (20 atoms, 25 k-points): 48 s (with a search for the band edges over many further k-points) and 57 s (bands at 9 k-points) on 16 vCPUs (Intel Xeon).", "Together these used 49 vCPU-minutes."]}}